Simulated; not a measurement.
{"formula": "MoRh2Pt", "space_group": "Ama2", "property": "plasma frequency and Fermi velocity", "method": {"name": "r²SCAN", "program": "The DFT code and BoltzTraP2 26.3.1", "known_error": "In our tests on 28 metals, its plasma frequencies missed the measured ones by 13% in the median and were mostly too high, most of all in the magnets Fe and FeSn, at 1.7 and 2.6 times the measured."}, "notes": ["BoltzTraP2 interpolated the bands from 5556 irreducible k-points. The sums over the Fermi surface are at 300 K, without spin–orbit coupling. The plasma frequency is Drude's, unscreened. All electrons are taken to have one mean free path λ, which isn't calculated. Correlations that make electrons heavier are left out."], "structure": {"cell": {"a": 4.397, "b": 9.556, "c": 5.487}, "sites": [["Mo", "4b", 0.25, 0.1684, 0], ["Rh", "4b", 0.25, 0.1681, 0.4922], ["Rh", "4b", 0.25, 0.4182, 0.7469], ["Pt", "4b", 0.25, 0.4145, 0.2496]], "relaxed_in": "r²SCAN", "starting_structure": "a calculated one from the Open Quantum Materials Database"}, "values": {"plasma_frequency_eV": 3.36, "rms_fermi_velocity_1e5_m_per_s": 2.71, "resistivity_times_mean_free_path_1e-16_ohm_m2": 13.3, "lowest_plasma_frequency_eV": 2.79, "highest_plasma_frequency_eV": 3.62, "resistivity_times_mean_free_path_along_best_axis_1e-16_ohm_m2": 11.9, "resistivity_times_mean_free_path_along_worst_axis_1e-16_ohm_m2": 16.8}, "ground_state": {"method": "r²SCAN", "program": "dft", "energy_above_hull_meV_per_atom": 26, "magnetic_order": "none"}, "notes_on_the_results": {"notes": ["The plasma frequency is 3.62 eV along b, 3.58 along c and 2.79 along a, with a root mean square of 3.36. On their own k-mesh, these sums have 0.84 states per eV and atom at the Fermi level.", "The resistivity times λ is 11.9 × 10⁻¹⁶ Ω m² along b, 12.2 along c and 16.8 along a, with a harmonic mean of 13.3."]}, "run_times": {"this_property": ["r²SCAN single point with band energies (8 atoms, 360 k-points, bands at 120 k-points): 26 s on 4 vCPUs (AMD EPYC).", "r²SCAN single point with band energies, 13 runs (8 atoms, 360 k-points): from 15 s (bands at 295 k-points) to 34 s (bands at 1,012 k-points) on 16 vCPUs (AMD EPYC), summing to 5.0 min.", "BoltzTraP2, band interpolation and Boltzmann transport, 4 runs (8 atoms, 10 bands): from 5 s (120 irreducible k-points) to 23 s (2,024 irreducible k-points) on 4 vCPUs (Intel Xeon), summing to 47 s.", "BoltzTraP2, band interpolation and Boltzmann transport (8 atoms, 10 bands, 5,556 irreducible k-points): 2.7 min on 32 vCPUs (AMD EPYC).", "Together these used 2.9 vCPU-hours."]}}